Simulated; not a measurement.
{"formula": "PdP2O6", "space_group": "Pmna", "property": "electric field gradients and quadrupole couplings", "method": {"name": "r²SCAN", "program": "dft", "known_error": "In our tests on 74 crystals, 83 quadrupole couplings of various elements lay typically 10% from the measured ones, and within 25% four times in five, though small ones can be far off."}, "notes": ["The gradients are for atoms at rest. Vzz is the tensor's principal value of largest size. A coupling is the size of eQVzz/h, for the isotope's tabulated quadrupole moment Q (Stone, IAEA, INDC(NDS)-0833, 2021). A site's number counts its element's sites in the structure's order.", "The remaining notes are on the crystal's structure and ground state.", "In our tests on compounds of Rh, Ir, Pd, Pt or Au with oxygen or a halogen, the gap in r²SCAN was typically 30 to 50% narrower than HSE06's, which may itself be too wide."], "caution": "Some of these results are doubtful; see the notes after them.", "structure": {"cell": {"a": 12.495, "b": 4.582, "c": 4.271}, "sites": [["Pd", "2a", 0, 0, 0], ["P", "4f", 0.1722, 0.5, 0], ["O", "4g", 0.25, 0.3523, 0.25], ["O", "8i", 0.1135, 0.2642, 0.8287]], "relaxed_in": "r²SCAN", "starting_structure": "a measured one from the Crystallography Open Database"}, "values": {"sites": {"Pd": {"Vzz_1e21_V_per_m2": null}, "P": {"Vzz_1e21_V_per_m2": -6.12, "asymmetry": 0.84}, "O1": {"Vzz_1e21_V_per_m2": 13.6, "asymmetry": 0.42, "Vzz_axis": "at 25° to its shortest bond (to P)", "isotope": "17O", "quadrupole_coupling_size_MHz": 8.42, "highest_NQR_line_MHz": 2.45}, "O2": {"Vzz_1e21_V_per_m2": 9.95, "asymmetry": 0.62, "Vzz_axis": "at 20° to its shortest bond (to P)", "isotope": "17O", "quadrupole_coupling_size_MHz": 6.16, "highest_NQR_line_MHz": 1.74}}}, "ground_state": {"method": "r²SCAN", "program": "dft", "energy_above_hull_meV_per_atom": 0, "magnetic_order": "none"}, "notes_on_the_results": {"notes": ["In 10²¹ V/m², Vzz comes out as −22.9 (asymmetry 0.03) at Pd. That isn't given as a value, since it's what is left of large parts that cancel, on which our codes have disagreed.", "By Löwdin's projections, O1's p orbital along the axis of Vzz holds 1.47 electrons, and the two across it 1.80 each on average; O2's p orbital along the axis of Vzz holds 1.52 electrons, and the two across it 1.76 each on average. These counts move charge from anions to cations, so they compare only between sites with like neighbours, and to about 0.03 electron. They can explain a change of tens of percent in a gradient, but no smaller one.", "Where the asymmetry is near 1, Vzz's sign and axis say little."]}, "run_times": {"this_property": ["r²SCAN single point with electric field gradients (18 atoms, 168 k-points): 8 s on 4 vCPUs (AMD EPYC).", "r²SCAN single point (18 atoms, 168 k-points): 12 s on 4 vCPUs (AMD EPYC).", "Together these used 80 vCPU-seconds."]}}